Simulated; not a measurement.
{"material": "Fe(110) on YF₃(111) (β-YF₃ structure)", "family": "metal films on oxides and halides", "design": {"metal": "Fe(110)", "substrate": "YF3(111)"}, "interface": "Fe(110) on YF₃(111) (β-YF₃ structure)", "metal_structure": "bcc", "model": "A clean film on a clean face, at 0 K. It is strained to a common cell with at least six of its atoms to a layer, and never to a smaller one or a multiple of that, even where the two lattices match, so it usually meets the face at many different sites. The work of adhesion is the work to part them, or twice the metal's surface energy if that is less. The contact angle follows from it by the Young–Dupré equation.", "method": "r²SCAN+rVV10 with PAW at 450 eV, in the DFT code. The learned potential PET-MAD searched for the face's reconstruction and the film's placing, and DFT relaxed the lowest that it found, with the ceramic's lower half held and the film's outer layers rigid. There is no dipole correction. Each material's crystal and surface energy, and an insulator's band edges, were calculated once beforehand, and aren't among this design's timed runs.", "check_against_measurements": {"summary": "The work of adhesion was compared with published wetting, mostly read at second hand (Harding 1970, Ogino 1973, Li 1992, Gladkikh 2015, and others). Nearly all is of liquid drops, whose works were divided by 0.78, the median ratio of the liquids' measured tensions to the calculated surface energies. On 46 pairs, changes were 0.73 J/m² off, against 0.84 for predicting none, but changes of substrate alone were no better than predicting none, and Fe, Co and Ni on silica came out about 1 J/m² too low. So the least change is supported only for a change of metal. A single contact angle, fitted to all pairs, does better, at 0.60. Pairs that reacted in the laboratory were left out, though some are allowed here, such as Ti on MgO. The angle was not scored, and the height and the barrier are unchecked. Three pairs that were found later, on Y₂O₃ and BaTiO₃, were missed by 0.4 to 0.6 J/m², and leave those figures nearly as they are. Only 16 of the listed crystals were compared, so the rest are unchecked, as are films of Sb, Bi and compounds.", "properties": {"work of adhesion": {"bar": "missed, with an error in a change of 0.73 J/m² where at most 0.45 was allowed, and 73% of signs right where 80% were needed", "least_change_taken_as_resolved": "0.8 J/m²"}}, "failed": {"a work of adhesion's change between two substrates": "an error in a change of 0.68 J/m², against a bar of 0.45 and 0.60 for predicting no change"}}, "warnings": ["PET-MAD has no spin and distorts iron films, so this placing is little better than random. A defect left in the film can lower the work by about 0.25 J/m².", "The pair was screened for reactions by a potential with no spin, which can miss this metal's."], "work_of_adhesion_J_per_m2": 0.84, "work_to_part_J_per_m2": 0.84, "work_to_part_before_sides_relax_J_per_m2": 1.25, "work_to_part_by_PET_MAD_J_per_m2": 1.08, "given_back_as_sides_relax_J_per_m2": {"film": 0.08, "ceramic": 0.33}, "contact_angle_degrees": 135, "metal_surface_energy_J_per_m2": 2.84, "ceramic_surface_energy_mean_of_both_faces_J_per_m2": 0.97, "first_layer_above_highest_ceramic_atom_angstrom": 1.95, "first_layer_to_nearest_ceramic_atom": {"Fe–F": {"least_angstrom": 2.0, "mean_angstrom": 2.61, "film_atoms": 10, "film_atoms_near_the_least": 3, "near_means_within_angstrom": 0.35}, "Fe–Y": {"least_angstrom": 2.99, "mean_angstrom": 3.51, "film_atoms": 10, "film_atoms_near_the_least": 1, "near_means_within_angstrom": 0.35}}, "in_the_top_angstrom_of_a_cell_of_the_bare_face": "4 F", "area_angstrom2": 59.5, "film_principal_strains": [0.0417, -0.0084], "angle_as_laid_between_film_shortest_in_plane_bond_and_face_shortest_repeat_degrees": 37.2, "k_mesh": [4, 3, 1], "electron_barrier_with_HSE06_edges_eV": 3.85, "ceramic_HSE06_gap_on_its_mesh_eV": 10.32, "barrier_range_over_the_middle_atoms_eV": 0.88, "barrier_definition": "The bulk's HSE06 conduction edge, lined up on the electrostatic potential at the slab's middle atoms, less the slab's r²SCAN+rVV10 Fermi level. The range is the span of those atoms' line-ups. That span is between single sites of a thin, relaxed slab, and isn't the mean's error. In 173 test designs the innermost atoms alone moved the mean by at most about 0.25 eV.", "bulk_HSE06_and_r2SCAN_edges_seconds_on_16_CPUs": 31, "crystals": ["YF₃ is indexed in Pnma, with a = 6.364 Å, b = 6.838 Å, c = 4.347 Å, as DFT relaxed it. It started from the Crystallography Open Database's entry 4124705, which PET-MAD relaxed first."], "structure_relaxed_by_PET_MAD": {"cell_angstrom": [[7.707, 0.0, 0.0], [2.452, 7.723, 0.0], [0.0, 0.0, 27.566]], "elements": ["F", "F", "F", "F", "Y", "F", "F", "Y", "Y", "F", "F", "Y", "F", "F", "F", "F", "F", "F", "F", "F", "Y", "F", "F", "Y", "Y", "F", "F", "Y", "F", "F", "F", "F", "F", "F", "F", "F", "Y", "F", "F", "Y", "Y", "F", "F", "Y", "F", "F", "F", "F", "Fe", "Fe", "Fe", "Fe", "Fe", "Fe", "Fe", "Fe", "Fe", "Fe", "Fe", "Fe", "Fe", "Fe", "Fe", "Fe", "Fe", "Fe", "Fe", "Fe", "Fe", "Fe", "Fe", "Fe", "Fe", "Fe", "Fe", "Fe", "Fe", "Fe", "Fe", "Fe", "Fe", "Fe", "Fe", "Fe", "Fe", "Fe", "Fe", "Fe"], "positions_angstrom": [[6.72, 6.795, 5.5], [1.054, 1.328, 5.818], [6.737, 3.662, 6.091], [4.523, 5.338, 6.112], [4.762, 7.451, 6.529], [2.615, 3.462, 6.693], [4.141, 1.261, 6.56], [8.161, 7.324, 7.004], [4.776, 3.373, 7.166], [6.476, 1.601, 7.388], [2.681, 6.955, 7.369], [8.327, 2.959, 7.475], [8.568, 5.274, 7.773], [6.22, 6.739, 8.098], [2.011, 1.221, 8.188], [6.459, 3.982, 8.595], [4.11, 4.926, 8.676], [8.524, 7.484, 9.17], [4.42, 2.166, 9.217], [1.962, 3.548, 9.325], [2.243, 5.787, 9.659], [7.787, 1.859, 9.786], [4.093, 7.111, 9.885], [5.788, 5.578, 10.058], [2.273, 1.557, 10.379], [6.437, 7.744, 10.619], [7.997, 5.253, 10.725], [5.828, 1.391, 10.778], [6.103, 3.594, 11.202], [3.712, 4.956, 11.266], [9.661, 7.392, 11.327], [3.98, 2.26, 11.832], [1.655, 3.138, 11.984], [6.047, 5.835, 12.328], [1.879, 0.345, 12.285], [7.175, 1.924, 12.745], [7.542, 4.161, 12.905], [5.346, 0.226, 13.035], [9.428, 5.498, 13.004], [3.422, 3.915, 13.299], [9.964, 7.577, 13.537], [3.998, 6.042, 14.021], [5.538, 3.753, 14.084], [5.82, 7.478, 13.918], [3.605, 1.953, 14.378], [1.518, 3.657, 14.569], [7.247, 5.721, 14.467], [1.404, 0.896, 14.534], [15.499, 11.402, 16.313], [13.567, 9.824, 16.392], [16.181, 15.116, 16.815], [14.143, 13.63, 16.543], [12.123, 12.018, 16.545], [10.052, 10.557, 16.67], [15.873, 8.892, 16.646], [13.75, 16.097, 16.418], [11.84, 14.489, 16.487], [17.479, 13.065, 16.416], [16.271, 10.515, 18.28], [14.313, 9.006, 18.333], [17.928, 14.513, 18.198], [15.856, 12.932, 18.124], [13.889, 11.408, 18.084], [11.86, 9.9, 18.129], [9.769, 8.292, 18.218], [14.583, 15.133, 18.292], [12.691, 13.536, 18.292], [10.636, 12.076, 18.292], [15.207, 11.489, 20.047], [13.175, 9.944, 20.047], [16.433, 15.35, 20.047], [14.401, 13.806, 20.047], [12.369, 12.261, 20.047], [10.338, 10.716, 20.047], [16.013, 9.172, 20.047], [13.595, 16.123, 20.047], [11.563, 14.578, 20.047], [17.239, 13.033, 20.047], [16.626, 11.103, 22.066], [14.594, 9.558, 22.066], [17.852, 14.964, 22.066], [15.82, 13.42, 22.066], [13.788, 11.875, 22.066], [11.756, 10.33, 22.066], [9.725, 8.786, 22.066], [15.014, 15.736, 22.066], [12.982, 14.192, 22.066], [10.95, 12.647, 22.066]]}, "structure_relaxed_by_DFT": {"cell_angstrom": [[7.707, 0.0, 0.0], [2.452, 7.723, 0.0], [0.0, 0.0, 27.566]], "elements": ["F", "F", "F", "F", "Y", "F", "F", "Y", "Y", "F", "F", "Y", "F", "F", "F", "F", "F", "F", "F", "F", "Y", "F", "F", "Y", "Y", "F", "F", "Y", "F", "F", "F", "F", "F", "F", "F", "F", "Y", "F", "F", "Y", "Y", "F", "F", "Y", "F", "F", "F", "F", "Fe", "Fe", "Fe", "Fe", "Fe", "Fe", "Fe", "Fe", "Fe", "Fe", "Fe", "Fe", "Fe", "Fe", "Fe", "Fe", "Fe", "Fe", "Fe", "Fe", "Fe", "Fe", "Fe", "Fe", "Fe", "Fe", "Fe", "Fe", "Fe", "Fe", "Fe", "Fe", "Fe", "Fe", "Fe", "Fe", "Fe", "Fe", "Fe", "Fe"], "positions_angstrom": [[6.72, 6.795, 5.5], [1.054, 1.328, 5.818], [6.737, 3.662, 6.091], [4.523, 5.338, 6.112], [4.762, 7.451, 6.529], [2.615, 3.462, 6.693], [4.141, 1.261, 6.56], [8.161, 7.324, 7.004], [4.776, 3.373, 7.166], [6.476, 1.601, 7.388], [2.681, 6.955, 7.369], [8.327, 2.959, 7.475], [8.568, 5.274, 7.773], [6.22, 6.739, 8.098], [2.011, 1.221, 8.188], [6.459, 3.982, 8.595], [4.11, 4.926, 8.676], [8.524, 7.484, 9.17], [4.42, 2.166, 9.217], [1.962, 3.548, 9.325], [2.243, 5.787, 9.659], [7.787, 1.859, 9.786], [4.093, 7.111, 9.885], [5.788, 5.578, 10.058], [2.273, 1.562, 10.391], [6.426, 7.745, 10.58], [7.995, 5.259, 10.668], [5.82, 1.366, 10.807], [6.105, 3.58, 11.135], [3.684, 4.947, 11.241], [9.672, 7.357, 11.321], [3.967, 2.268, 11.794], [1.624, 3.144, 11.951], [6.08, 5.851, 12.273], [1.882, 0.421, 12.301], [7.176, 1.875, 12.692], [7.489, 4.127, 12.878], [5.323, 0.204, 12.962], [9.361, 5.464, 13.034], [3.358, 3.896, 13.298], [9.943, 7.545, 13.542], [3.981, 6.054, 13.825], [5.484, 3.707, 13.845], [5.809, 7.45, 13.89], [3.506, 1.932, 14.327], [1.307, 3.539, 14.576], [7.196, 5.659, 14.482], [1.36, 0.806, 14.646], [15.33, 11.275, 16.478], [13.384, 9.697, 16.451], [16.508, 15.134, 16.831], [14.458, 13.582, 16.653], [12.469, 12.062, 16.586], [10.344, 10.525, 16.564], [16.072, 8.925, 16.624], [13.669, 15.872, 16.589], [11.651, 14.391, 16.68], [17.27, 12.886, 16.484], [16.693, 10.873, 18.526], [14.663, 9.338, 18.556], [17.961, 14.721, 18.617], [15.903, 13.179, 18.563], [13.875, 11.63, 18.517], [11.838, 10.111, 18.486], [9.811, 8.565, 18.564], [15.046, 15.52, 18.598], [13.052, 13.942, 18.577], [11.014, 12.398, 18.52], [15.279, 11.242, 20.544], [13.247, 9.698, 20.544], [16.505, 15.104, 20.544], [14.473, 13.559, 20.544], [12.441, 12.015, 20.544], [10.409, 10.47, 20.544], [16.085, 8.925, 20.544], [13.667, 15.876, 20.544], [11.635, 14.332, 20.544], [17.31, 12.787, 20.544], [16.698, 10.856, 22.563], [14.666, 9.312, 22.563], [17.923, 14.718, 22.563], [15.892, 13.173, 22.563], [13.86, 11.628, 22.563], [11.828, 10.084, 22.563], [9.796, 8.539, 22.563], [15.086, 15.49, 22.563], [13.054, 13.946, 22.563], [11.022, 12.401, 22.563]]}, "run_times": ["search of a film's placings with PET-MAD (88 atoms): 112 s on 16 vCPUs (AMD EPYC).", "r²SCAN+rVV10 relaxation of a slab, 6 runs (40 to 88 atoms): 70 to 1,192 s each on 16 vCPUs (AMD EPYC, Intel Xeon).", "r²SCAN+rVV10 levels of a slab (88 atoms): 104 s on 16 vCPUs (AMD EPYC)."]}